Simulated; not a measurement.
{"formula": "Ba4Pd3Zn", "space_group": "Pmm2", "property": "optical response and colour of a metal", "method": {"name": "r²SCAN", "program": "dft", "known_error": "In our tests on 21 metals, its reflectance near 633 nm missed the measured one by 4 percentage points in the median, but by 19 to 28 in copper, TiN and AuAl₂, and in an earlier test by 38 in VN."}, "notes": ["The spectrum is that of independent particles, without local fields or spin–orbit coupling. The free electrons' damping isn't calculated, but taken as 0.1 eV. The transitions between bands are smeared by 0.1 eV, and their lifetimes, which would smooth peaks and dips, are left out.", "A reflectance is a flat surface's at normal incidence, and the colour is that of its mirror reflection in daylight. They and ε are means over polarisations. The film is free-standing and has that mean ε, and the sunlight is AM1.5G. The sphere is far smaller than the wavelength, and a value for a range is a mean over photon energy. The dip is the lowest clear local minimum from 390 to 750 nm, and its place is only rough.", "The lowest plasmon is taken as the first energy at which ε₁ rises through zero with an ε₂ under 2, or under 5 if that zero is sharp. The strongest peak of energy loss can lie far higher."], "structure": {"cell": {"a": 4.516, "b": 4.667, "c": 12.186}, "sites": [["Ba", "1a", 0, 0, 0], ["Ba", "1b", 0, 0.5, 0.2931], ["Ba", "1c", 0.5, 0, 0.5118], ["Ba", "1d", 0.5, 0.5, 0.77], ["Pd", "1a", 0, 0, 0.7122], ["Pd", "1b", 0, 0.5, 0.5684], ["Pd", "1c", 0.5, 0, 0.1911], ["Zn", "1d", 0.5, 0.5, 0.0919]], "relaxed_in": "r²SCAN", "starting_structure": "a calculated one from the Alexandria database"}, "values": {"unscreened_plasma_energy_of_free_electrons_eV": 2.61, "least_unscreened_plasma_energy_over_polarisations_eV": 2.05, "polarisation_of_plasmon_and_onset": "along b", "lowest_plasmon_eV": 6.07, "interband_onset_eV": null, "reflectance_percent": {"450 nm": 42, "550 nm": 42, "633 nm": 45, "650 nm": 46}, "permittivity_at_633_nm": {"ε1": -0.27, "ε2": 11}, "dip_in_reflectance": {"wavelength_nm": 420, "reflectance_percent": 41}, "interband_ε2": {"0.5 eV": 41, "0.75 eV": 21, "1 eV": 15, "1.25 eV": 17, "1.5 eV": 17, "2 eV": 10, "3 eV": 9.6, "5 eV": 3.3}, "plasmonic_quality_−ε1/ε2_at_633_nm": 0.03, "colour_CIELAB": {"L*": 72, "a*": 0, "b*": 0, "C*": 0}, "sunlight_absorbed_by_an_opaque_piece_percent": 51, "daylight_through_a_10_nm_film_percent": 38, "width_of_hyperbolic_range_eV": 0.0, "absorption_of_a_small_sphere_in_water_um2_per_um3": {"400 to 700 nm": 22, "700 to 1350 nm": 8.1}, "mean_interband_ε2_from_800_to_2500_nm": 20}, "ground_state": {"method": "r²SCAN", "program": "dft", "energy_above_hull_meV_per_atom": 31, "magnetic_order": "none"}, "notes_on_the_results": {"notes": ["The free electrons' plasma energy is 2.61 eV (2.5 along a, 3.2 along b and 2.0 along c). The plasmon is given for light polarised along b, where the crystal conducts best. With the transitions between bands, the lowest plasmon lies at 6.07 eV, where that polarisation's ε₁ rises through zero and ε₂, with the free electrons' part, is 1.6. By axis, the lowest plasmons are: 7.39 eV (a zero at 0.92 eV is too damped) along a, 6.07 eV along b and 6.49 eV (a zero at 0.34 eV is too damped) along c.", "For light polarised along b, the ε₂ of the transitions between bands is already over 1 at 0.3 eV, the lowest energy that is looked at, so no onset is given. A clear window, in which it stays under 1 just above the plasmon, is looked for only where the plasmon lies under 5 eV.", "At 633 nm, by axis, ε is 2.6 + 8.9i along a, −6.1 + 11i along b and 2.6 + 12i along c. Depending on the polarisation, it reflects 36% along a, 58% along b and 42% along c, a contrast of 22 points.", "The absorption of a small sphere of it in water has no strong, clear peak between 0.5 and 5 eV, but rises to 115 μm² per μm³ by 5 eV. The sphere's plasmon needs ε₁ near −3.5 and a small ε₂.", "From 0.88 eV to 3.80 eV, ε₁ is negative for one polarisation and positive for another, and that is the widest of several such stretches. But to count as hyperbolic it has to be larger in size than ε₂ in both, and no such range is 0.05 eV wide. Within that stretch it comes nearest at 2.08 eV, where ε is 3.8 + 9.4i along a, −4.1 + 9.6i along b and 3.0 + 12i along c."]}, "run_times": {"this_property": ["r²SCAN single point with independent-particle optics (8 atoms, 240 k-points, 120-point k-mesh for the optics, 158 bands, k·p interpolation between the k-points): 2.1 min on 4 vCPUs (AMD EPYC)."]}}